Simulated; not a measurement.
{"step": "SiH2* → SiH* + H*", "face": "Cu(111)", "about": "Part of a network of reactions for the thermal atomic layer deposition of Cu on itself. The slab was cut from the crystal at rev-vdW-DF2's lattice (a = 3.608 Å), and is 6.2 Å thick, with its lowest 50% of atoms held. In rev-vdW-DF2's tests of this slab with Cl, CO and an adatom, a finer k-mesh than the energies' moved an energy of adsorption by up to 0.02 eV (1.4%), a wider cell (where the site was the same) by 0.03 eV (2.2%), and more held layers by 0.04 eV (3.0%), where the percentages are of those energies' mean size.", "method": "Plane-wave PAW DFT in our DFT code. rev-vdW-DF2 made the structures and vibrations, from starts that learned potentials proposed, and r²SCAN+rVV10, optB88-vdW and RPBE are single points on those structures. optB88-vdW is close kin to rev-vdW-DF2, so their agreement shows little, and RPBE has no dispersion, so it binds large fragments too weakly. A star marks what is adsorbed. Each fragment is alone in its cell on a clean face, where a film that grows is crowded and rough. Energies are electronic, with no zero-point energy unless they say so. The slab is Cu64, with its lowest 32 atoms held, in a cell of 0.90 nm² by 22.5 Å, with a dipole correction. Its k-mesh is 2×2 shifted for structures and 4×4 shifted for energies, which are extrapolated from a Gaussian smearing of 0.2 eV. Each energy had a search for lower electronic states. rev-vdW-DF2's also tested for a magnet, and the other methods have spin only where it found one. Wavenumbers are with the slab held still, so by the reduced mass the stretch of a bond to one of its atoms is too low, by up to about half where that atom is much the lighter. Reactants and products are each at their lowest found, and apart, from runs that aren't among those timed here. Atoms count as bonded within 1.22 times the sum of their covalent radii plus 0.1 Å, and hollows of different stacking aren't told apart.", "search": "The learned potential PET-MAD began 18 scans and 40 guesses with the bonds half made, and refined the lowest, which it also tried at 24 other places. Another learned potential climbed from 32 copies of the lowest tops. DFT tried 3 of the lowest paths, and a lower one may exist. Moves between sites and conformers are taken to be faster than the step. One calculator jumped between all these structures, which is the likely cause of any warning on its trajectory's energy.", "known_errors": ["Against 15 barriers of small molecules on Ru, Rh, Ir and NiAl, derived from measurements (three are those of functionals that match molecular beams, one of them RPBE), the mean absolute error was 0.41 eV (46% of the mean size) in rev-vdW-DF2, 0.50 (55%) in r²SCAN+rVV10, 0.35 (39%) in optB88-vdW and 0.16 (18%) in RPBE. On average rev-vdW-DF2 put the 7 from the gas 0.56 eV (77%) too low, the 5 splittings on the surface 0.29 eV (31%) too low and the 3 recombinations 0.28 eV (22%) too high. In rev-vdW-DF2, 29 differences between them of over 0.2 eV (0.87 on average) were 58% off, and 86% had the right sign. So rev-vdW-DF2 missed our pass mark (0.2 eV and 25%, with differences under 50% off and 85% right in sign). RPBE met it. Trends between faces are barely tested. No measured case had a halogen, a precursor or a large ligand, or was on Mo or a silicide.", "A random 162 steps were searched again on PET-MAD alone, about three times as hard and from another seed. In rev-vdW-DF2 its top was over 0.1 eV lower (about 14% of a typical barrier) in 24, and that much higher in 11. Only 10 of the lower ones were converged saddles that lead to the products, and those were at most 0.5 eV lower.", "As a test of the program alone, VASP made r²SCAN+rVV10 single points on the same structures for 1099 steps of smaller fragments without spin. Its barriers differed from our DFT code's by a mean 0.004 eV (0.6% of their mean size), and by at most 0.03."], "outcome": "The top is a saddle that was converged on DFT's forces, with a negative curvature along its mode. DFT relaxations from its two sides gave the structures before and after it. Those could stop at 0.05 eV/Å, so either may be a shelf and no true minimum.", "top_above_the_reactants_eV": {"rev-vdW-DF2": 0.25, "r²SCAN+rVV10": 0.24, "optB88-vdW": 0.28, "RPBE": 0.25, "range": "0.04 eV, 16% of their mean size (0.04 eV without RPBE)"}, "reaction_energy_eV": {"rev-vdW-DF2": -0.03, "r²SCAN+rVV10": -0.07, "optB88-vdW": -0.01, "RPBE": -0.03, "range": "0.06 eV, of values near zero (0.06 eV without RPBE)", "signs": "too near zero to tell"}, "rates": {"about": "By transition-state theory, at kT/h over the highest in free energy of the top and the two sides, with no tunnelling, diffusion or count of equivalent paths. Where two fragments meet, a constant is per site, and is to be multiplied by both coverages. The adsorbate's atoms vibrate harmonically on a rigid slab, with imaginary modes and those under 50 cm⁻¹ raised to that, which understates the entropy of what is loosely bound.", "°C": [200, 300, 400], "forward": {"rev-vdW-DF2_zero_point_change_to_the_top_eV": -0.07, "rev-vdW-DF2_prefactor_over_the_top_at_300_°C_per_s": "8.5e+12", "log10_rate_constant_per_s": {"rev-vdW-DF2": [11.1, 11.4, 11.7], "r²SCAN+rVV10": [11.1, 11.5, 11.8], "optB88-vdW": [10.6, 11.1, 11.4], "RPBE": [11.0, 11.4, 11.7], "range": [0.5, 0.4, 0.4], "range_without_RPBE": [0.5, 0.4, 0.4]}}, "backward": {"rev-vdW-DF2_zero_point_change_to_the_top_eV": -0.05, "rev-vdW-DF2_prefactor_over_the_top_at_300_°C_per_s": "1.1e+13", "log10_rate_constant_per_s": {"rev-vdW-DF2": [10.5, 11.0, 11.4], "r²SCAN+rVV10": [10.2, 10.8, 11.1], "optB88-vdW": [10.4, 10.9, 11.3], "RPBE": [10.5, 11.0, 11.4], "range": [0.3, 0.2, 0.3], "range_without_RPBE": [0.3, 0.2, 0.3]}}}, "in_rev-vdW-DF2": {"apart": {"SiH2*": "Si to 3 Cu; H to 1 Cu", "H*": "H to 3 Cu", "SiH*": "Si to 3 Cu"}, "along_the_path": {"before": {"eV_against_the_top_on_the_structures_mesh": -0.22, "parting_Si1–H3_Å": 1.62, "bonded": "Si to 3 Cu; H to 1 Cu"}, "top": {"eV_against_the_top_on_the_structures_mesh": 0.0, "parting_Si1–H3_Å": 2.06, "bonded": "Si to 3 Cu; H to 2 Cu"}, "after": {"eV_against_the_top_on_the_structures_mesh": -0.21, "parting_Si1–H3_Å": 3.53, "bonded": "Si to 4 Cu; H to 3 Cu"}}, "at_the_top": {"bonds_to_the_slab_Å": {"Si1–Cu(s)": [2.22, 2.26, 2.38], "H3–Cu(s)": [1.69, 1.84]}, "own_bonds_Å": {"Si1–H2": 1.5}, "bader_charge_e": 0.07, "bader_charges_e": {"Si1": 0.95, "H2": -0.61, "H3": -0.27}, "work_function_eV": {"clean": 5.02, "with_it": 4.8}, "d_band_centre_of_the_bonded_atoms_when_clean_eV": -2.44, "largest_move_of_a_slab_atom_Å": 0.21, "wavenumbers_cm-1": "454i 119 224 322 378 479 609 1149 2099", "structure_Å": "Si1 0.00 0.00 1.64; H2 -0.15 -0.22 3.12; H3 -0.71 -1.87 1.13; Cu(s) 1.61 0.87 0.12; Cu(s) 0.45 -1.46 -0.02; Cu(s) -1.01 1.04 -0.04; Cu(s) -2.13 -1.27 0.12"}}, "run_times": ["a search for a fragment's poses with the learned potential PET-MAD (67 atoms): 97 s on 16 vCPUs (AMD EPYC).", "a search for a step's saddles with the learned potential PET-MAD (67 atoms): 409 s on 16 vCPUs (AMD EPYC).", "rev-vdW-DF2 search for a saddle and its ends in our DFT code, with the learned potential PET-MAD choosing the steps, 2 runs (67 atoms): 257 to 370 s each on 16 vCPUs (AMD EPYC).", "rev-vdW-DF2 relaxation of a slab in our DFT code (64 atoms): 33 s on 16 vCPUs (AMD EPYC).", "rev-vdW-DF2 single point on a slab in our DFT code, with a search for lower electronic states, 3 runs (64 to 67 atoms): 61 to 935 s each on 16 vCPUs (AMD EPYC, Intel Xeon).", "r²SCAN+rVV10 single point on a slab in our DFT code, with a search for lower electronic states, 2 runs (64 to 67 atoms): 156 to 244 s each on 16 vCPUs (AMD EPYC).", "optB88-vdW single point on a slab in our DFT code, with a search for lower electronic states, 2 runs (64 to 67 atoms): 51 to 66 s each on 16 vCPUs (AMD EPYC, Intel Xeon).", "RPBE single point on a slab in our DFT code, with a search for lower electronic states, 2 runs (64 to 67 atoms): 42 to 84 s each on 16 vCPUs (AMD EPYC, Intel Xeon).", "searches for saddles and their ends with a learned potential, and not DFT (67 atoms): 5 s on one shared H100.", "rev-vdW-DF2 force constants of an adsorbate by finite differences in our DFT code (67 atoms): 216 s on 16 vCPUs (AMD EPYC)."]}